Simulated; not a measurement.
{"formula": "Tl3NiCl6", "space_group": "P2_1/c", "property": "relaxed structure and formation energy", "method": {"name": "r²SCAN+U+rVV10 (U = 2.4 eV on Ni)", "program": "our DFT code", "known_error": "On oxides and halides with a U in our tests, it missed measured formation enthalpies by 0.03 eV per atom and volumes by 2% on average. Its competing phases and elements may have used any of our builds. Put on one zero, their energies agreed within 0.13 meV per atom in nine of ten, but about one magnetic run in fifty ended in another state."}, "notes": ["A learned potential took the relaxation's first steps, and DFT finished it. No distortion of lower symmetry was looked for, except any that an order of spins or orbitals brings, so the crystal may be unstable against one.", "The values with spin–orbit coupling rest on a further run, with no atom moved and the spins started along c. All the others leave it out. In our tests on six compounds, our DFT code and VASP differed by 0.01 eV per atom on average in the coupling's effect on the formation energy.", "The hull is built from a list of measured and predicted phases of these elements, in the same method. Most of those were relaxed by a learned potential and then loosely by DFT, which in a few left the potential's cell as it was.", "The energies of the metals with a U, and of O₂, F₂ and Cl₂, each have a shift that is fitted to measured formation enthalpies.", "The states at the Fermi level are averaged over about 0.1 eV.", "A label such as Tl1 counts that element's sites, in the structure's order.", "The formation energy is relative to hcp Tl, Ni's fitted energy and Cl₂'s fitted energy.", "Our list of phases has no other structure of this formula, so none was compared.", "r²SCAN+U+rVV10 can choose the wrong magnetic order, or give one to a crystal that really has none."], "caution": "Some of these results are doubtful; see the notes after them.", "values": {"formation_energy_eV_per_atom": -1.022, "energy_above_hull_meV_per_atom": 67, "band_gap_eV": 0.0, "states_at_fermi_level_per_eV_per_atom": 0.13, "unenhanced_sommerfeld_coefficient_mJ_per_K2_per_mol_of_atoms": 0.31, "density_g_per_cm3": 5.65, "volume_Å3_per_atom": 26.01, "magnetic_order": "ferromagnetic", "kind_of_order_is_decided_in_this_method": true, "net_moment_μB_per_formula_unit": 1.12, "formation_energy_with_spin_orbit_eV_per_atom": -0.971, "band_gap_with_spin_orbit_eV": 0.0, "states_at_fermi_level_with_spin_orbit_per_eV_per_atom": 0.13, "dimensions_of_bonding": 3, "is_polar": false, "nearest_neighbours_Å": {"Ni–Cl": 2.39, "Tl–Cl": 2.77}, "neighbours": {"Tl1": "6 Cl (4 at 2.77 and 2 at 2.78 Å) [TlCl₆ octahedron]", "Tl2": "8 Cl at 3.22 to 3.49 Å [1 more Cl at 3.88 Å]", "Ni": "6 Cl (2 at 2.39 and 4 at 2.40 Å) [NiCl₆ octahedron]", "Cl1": "1 Ni at 2.40 Å and 3 Tl (1 at 2.77, 1 at 3.24 and 1 at 3.25 Å)", "Cl2": "1 Ni at 2.39 Å and 4 Tl (1 at 2.78 and 3 at 3.22 to 3.46 Å)", "Cl3": "1 Ni at 2.40 Å and 4 Tl (1 at 2.77 and 3 at 3.26 to 3.49 Å)"}, "lowest_mixture_of_other_formulas": [{"formula": "Tl2Cl3", "space_group": "Pnma", "share_of_atoms": 0.5, "formation_energy_eV_per_atom": -1.08, "structure_is_from": "the Materials Project"}, {"formula": "TlNiCl3", "space_group": "P6_3/mmc", "share_of_atoms": 0.5, "formation_energy_eV_per_atom": -1.099, "structure_is_from": "the Materials Project"}], "energy_above_that_mixture_meV_per_atom": 67}, "structure": {"cell": {"a": 7.057, "b": 7.228, "c": 12.408, "beta": 124.72}, "sites": [["Tl", "2a", 0, 0, 0], ["Tl", "4e", 0.2647, 0.0539, 0.7513], ["Ni", "2d", 0.5, 0, 0.5], ["Cl", "4e", 0.2092, 0.0026, 0.2685], ["Cl", "4e", 0.254, 0.687, 0.0299], ["Cl", "4e", 0.3418, 0.2262, 0.0285]], "relaxed_in": "r²SCAN+U+rVV10 (U = 2.4 eV on Ni)", "before_relaxation": {"source": "a calculated one from the Alexandria database", "space_group": "P2_1/c", "cell": {"a": 7.214, "b": 7.432, "c": 12.582, "beta": 124.48}, "sites": [["Tl", "2a", 0, 0, 0], ["Tl", "4e", 0.2628, 0.0526, 0.7504], ["Ni", "2d", 0.5, 0, 0.5], ["Cl", "4e", 0.2209, 0.011, 0.2764], ["Cl", "4e", 0.2675, 0.6854, 0.0277], ["Cl", "4e", 0.3445, 0.2434, 0.0313]]}}, "notes_on_the_results": {"notes": ["Through its 6 Cl, Tl1 shares faces with 2 Tl, edges with 4 Tl, and corners with 2 Tl (Tl–Cl–Tl 105°) and 6 Ni. Through its 8 Cl, Tl2 shares faces with 1 Tl and 1 Ni, edges with 6 Tl and 2 Ni, and corners with 7 Tl and 1 Ni. Through its 6 Cl, Ni shares faces with 2 Tl, edges with 4 Tl, and corners with 8 Tl.", "Occupations of the d shells' natural orbitals, out of 1 for each spin, with U = 2.4 eV on Ni: Ni, majority 1.00 × 3, 0.98 × 2 and minority 1.00 × 3, 0.21 × 2.", "The electrons with a U may settle in several states, and this is the lowest that a search found in this cell.", "It has no gap, as the valence and conduction bands overlap, by at least 0.40 eV.", "With spin–orbit coupling it has no gap, as the valence and conduction bands, of both spins together, overlap by at least 0.40 eV. Without it there is none, as they overlap by at least 0.40 eV. The two overlaps come from different k-points, so a change in them needn't all be the coupling's.", "The crystal comes out as a metal with its U, which suits insulators: a U favours moments, and an order of charges or orbitals that would open a gap can be missed."]}, "run_times": {"relaxation_and_ground_state": ["The learned potential PET-OMat, first guess at the structure, which DFT may not use (20 atoms): 11 s on 4 vCPUs (AMD EPYC).", "Our DFT code, r²SCAN+U+rVV10 single point, 13 runs: from 13 s (20 atoms, 36 k-points, spin-polarised, light settings) to 62 s (40 atoms, 18 k-points, spin-polarised, light settings) on 16 vCPUs (Intel Xeon), summing to 5.8 min.", "Our DFT code, r²SCAN+U+rVV10 single point, 2 runs (20 atoms, 12 k-points, spin-polarised, light settings): 18 to 21 s each on 4 vCPUs (Intel Xeon).", "Our DFT code, r²SCAN+U+rVV10 search for the lowest filling of the orbitals, 2 runs (20 atoms, 4 k-points, spin-polarised, light settings): 45 to 48 s each on 4 vCPUs (Intel Xeon).", "Our DFT code, r²SCAN+U+rVV10 relaxation, 7 runs (spin-polarised): from 61 s (20 atoms, 72 k-points, 2 steps) to 5.8 min (40 atoms, 36 k-points, 6 steps) on 16 vCPUs (Intel Xeon), summing to 18 min.", "Our DFT code, r²SCAN+U+rVV10 single point with band energies, 3 runs (20 atoms, 200 k-points, spin-polarised): from 67 s (bands at 46 k-points) to 99 s (bands at 19 k-points) on 16 vCPUs (Intel Xeon), summing to 4.3 min.", "Our DFT code, r²SCAN+U+rVV10 single point with density of states (20 atoms, 32 k-points, 256-point k-mesh for the density of states, spin-polarised): 38 s on 16 vCPUs (Intel Xeon).", "Our DFT code, r²SCAN+U+rVV10+SOC single point with density of states (20 atoms, 32 k-points, 256-point k-mesh for the density of states): 1.9 min on 16 vCPUs (Intel Xeon).", "Our DFT code, r²SCAN+U+rVV10+SOC single point with band energies (20 atoms, 32 k-points, bands at 18 k-points): 86 s on 16 vCPUs (Intel Xeon).", "Together these used 8.6 vCPU-hours."]}}